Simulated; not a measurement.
{"formula": "Gd2ZrO5", "space_group": "Cmcm", "property": "infrared spectrum", "method": {"name": "r²SCAN, from the harmonic vibrations at Γ and the Born charges, with those charges from Berry phases, and with the electronic permittivity in HSE06", "program": "dft", "known_error": "In our tests of r²SCAN on 200 measured infrared and Raman lines of 41 crystals, half of the frequencies were within 1.6% and nine in ten within 7%, soft ones worst, but no intensity was compared with a measurement; none of those tests was on a magnet."}, "notes": ["In our tests HSE06's electronic permittivity was 5% below the measured one in MnO, and 7 to 25% below PBEsol+U's in four oxides.", "By symmetry, the optical modes are 8Ag + 5B1g + 3B2g + 8B3g, seen in Raman spectra alone; 7B1u + 7B2u + 4B3u, seen in infrared spectra alone; and 3Au, seen in neither.", "Only a few kinds of bond are examined in naming a mode's motion, so it may also stretch others.", "The lines are at their harmonic, transverse frequencies. Stability away from Γ wasn't calculated. Intensities are areas, averaged over directions and for a mole of the formula as it's written. A relative one has the largest as 100, and is null where symmetry forbids the line. Brackets give the direction of the field that is absorbed. Only the main shares of the kinetic energy are given.", "The remaining notes are on the crystal's structure and ground state.", "The gap in r²SCAN is typically 20 to 30% too narrow, by our tests.", "r²SCAN can choose the wrong magnetic order, or give one to a crystal that really has none."], "caution": "The crystal's structure or ground state is in some doubt; see the notes after the results.", "values": {"infrared_active_lines": 18, "strongest_line_cm-1": 366, "its_intensity_km_per_mol": 2232, "total_intensity_km_per_mol": 8063, "highest_polar_longitudinal_frequency_cm-1": 758, "lines": [{"frequency_cm-1": 82, "symmetry": "B1g", "relative_intensity": null, "raman_active": true, "kinetic_energy": "Zr 52%, Gd 34%"}, {"frequency_cm-1": 83, "symmetry": "B1u (∥ c)", "relative_intensity": 0, "raman_active": false, "kinetic_energy": "Gd 86%"}, {"frequency_cm-1": 84, "symmetry": "Au", "relative_intensity": null, "raman_active": false, "kinetic_energy": "Gd 91%"}, {"frequency_cm-1": 102, "symmetry": "B2g", "relative_intensity": null, "raman_active": true, "kinetic_energy": "O 65%, Gd 35%"}, {"frequency_cm-1": 111, "symmetry": "Ag", "relative_intensity": null, "raman_active": true, "kinetic_energy": "Zr 45%, Gd 43%"}, {"frequency_cm-1": 114, "symmetry": "B3g", "relative_intensity": null, "raman_active": true, "kinetic_energy": "Gd 93%"}, {"frequency_cm-1": 126, "symmetry": "B1g", "relative_intensity": null, "raman_active": true, "kinetic_energy": "Gd 57%, O 23%, Zr 20%"}, {"frequency_cm-1": 128, "symmetry": "B3u (∥ a)", "relative_intensity": 2, "raman_active": false, "kinetic_energy": "Zr 70%, Gd 24%"}, {"frequency_cm-1": 133, "symmetry": "B2g", "relative_intensity": null, "raman_active": true, "kinetic_energy": "Gd 62%, O 38%"}, {"frequency_cm-1": 140, "symmetry": "B2u (∥ b)", "relative_intensity": 0, "raman_active": false, "kinetic_energy": "Gd 91%"}, {"frequency_cm-1": 144, "symmetry": "Ag", "relative_intensity": null, "raman_active": true, "kinetic_energy": "Gd 98%"}, {"frequency_cm-1": 164, "symmetry": "Au", "relative_intensity": null, "raman_active": false, "kinetic_energy": "O 97%"}, {"frequency_cm-1": 182, "symmetry": "B3g", "relative_intensity": null, "raman_active": true, "kinetic_energy": "Gd 83%"}, {"frequency_cm-1": 185, "symmetry": "B1g", "relative_intensity": null, "raman_active": true, "kinetic_energy": "O 70%, Zr 26%"}, {"frequency_cm-1": 201, "symmetry": "B2u (∥ b)", "relative_intensity": 2, "raman_active": false, "kinetic_energy": "Zr 53%, Gd 28%, O 20%"}, {"frequency_cm-1": 210, "symmetry": "B3u (∥ a)", "relative_intensity": 6, "raman_active": false, "kinetic_energy": "O 90%"}, {"frequency_cm-1": 210, "symmetry": "B3g", "relative_intensity": null, "raman_active": true, "kinetic_energy": "Zr 62%, O 23%, Gd 15%"}, {"frequency_cm-1": 223, "symmetry": "B1u (∥ c)", "relative_intensity": 25, "raman_active": false, "kinetic_energy": "O 42%, Gd 33%, Zr 25%"}, {"frequency_cm-1": 238, "symmetry": "Ag", "relative_intensity": null, "raman_active": true, "kinetic_energy": "Gd 49%, O 29%, Zr 22%"}, {"frequency_cm-1": 252, "symmetry": "B1u (∥ c)", "relative_intensity": 4, "raman_active": false, "kinetic_energy": "O 78%"}, {"frequency_cm-1": 281, "symmetry": "B2u (∥ b)", "relative_intensity": 8, "raman_active": false, "kinetic_energy": "O 92%"}, {"frequency_cm-1": 315, "symmetry": "B1u (∥ c)", "relative_intensity": 75, "raman_active": false, "kinetic_energy": "O 57%, Zr 40%", "motion": "stretches Zr–O"}, {"frequency_cm-1": 321, "symmetry": "Ag", "relative_intensity": null, "raman_active": true, "kinetic_energy": "O 79%"}, {"frequency_cm-1": 324, "symmetry": "B3g", "relative_intensity": null, "raman_active": true, "kinetic_energy": "O 92%"}, {"frequency_cm-1": 360, "symmetry": "B3g", "relative_intensity": null, "raman_active": true, "kinetic_energy": "O 98%"}, {"frequency_cm-1": 366, "symmetry": "B2u (∥ b)", "relative_intensity": 29, "raman_active": false, "kinetic_energy": "O 78%, Zr 22%"}, {"frequency_cm-1": 366, "symmetry": "B3u (∥ a)", "relative_intensity": 100, "raman_active": false, "kinetic_energy": "O 90%", "motion": "stretches Zr–O"}, {"frequency_cm-1": 376, "symmetry": "Ag", "relative_intensity": null, "raman_active": true, "kinetic_energy": "O 82%, Zr 18%", "motion": "stretches Zr–O"}, {"frequency_cm-1": 378, "symmetry": "B1g", "relative_intensity": null, "raman_active": true, "kinetic_energy": "O 94%", "motion": "stretches Zr–O"}, {"frequency_cm-1": 400, "symmetry": "Ag", "relative_intensity": null, "raman_active": true, "kinetic_energy": "O 100%"}, {"frequency_cm-1": 405, "symmetry": "B1u (∥ c)", "relative_intensity": 6, "raman_active": false, "kinetic_energy": "O 98%"}, {"frequency_cm-1": 408, "symmetry": "B2u (∥ b)", "relative_intensity": 58, "raman_active": false, "kinetic_energy": "O 91%", "motion": "stretches Zr–O"}, {"frequency_cm-1": 444, "symmetry": "B3g", "relative_intensity": null, "raman_active": true, "kinetic_energy": "O 90%", "motion": "stretches Zr–O"}, {"frequency_cm-1": 451, "symmetry": "B3g", "relative_intensity": null, "raman_active": true, "kinetic_energy": "O 97%"}, {"frequency_cm-1": 454, "symmetry": "Ag", "relative_intensity": null, "raman_active": true, "kinetic_energy": "O 99%"}, {"frequency_cm-1": 462, "symmetry": "B1u (∥ c)", "relative_intensity": 2, "raman_active": false, "kinetic_energy": "O 98%", "motion": "stretches Zr–O"}, {"frequency_cm-1": 470, "symmetry": "Au", "relative_intensity": null, "raman_active": false, "kinetic_energy": "O 94%"}, {"frequency_cm-1": 504, "symmetry": "B2g", "relative_intensity": null, "raman_active": true, "kinetic_energy": "O 97%"}, {"frequency_cm-1": 514, "symmetry": "B3u (∥ a)", "relative_intensity": 7, "raman_active": false, "kinetic_energy": "O 98%", "motion": "stretches Zr–O"}, {"frequency_cm-1": 530, "symmetry": "B2u (∥ b)", "relative_intensity": 0, "raman_active": false, "kinetic_energy": "O 96%"}, {"frequency_cm-1": 535, "symmetry": "B1g", "relative_intensity": null, "raman_active": true, "kinetic_energy": "O 99%"}, {"frequency_cm-1": 565, "symmetry": "B1u (∥ c)", "relative_intensity": 16, "raman_active": false, "kinetic_energy": "O 98%", "motion": "stretches Zr–O"}, {"frequency_cm-1": 677, "symmetry": "B3g", "relative_intensity": null, "raman_active": true, "kinetic_energy": "O 89%", "motion": "stretches Zr–O"}, {"frequency_cm-1": 677, "symmetry": "B2u (∥ b)", "relative_intensity": 21, "raman_active": false, "kinetic_energy": "O 98%", "motion": "stretches Zr–O"}, {"frequency_cm-1": 689, "symmetry": "Ag", "relative_intensity": null, "raman_active": true, "kinetic_energy": "O 98%", "motion": "stretches Zr–O"}]}, "structure": {"cell": {"a": 4.135, "b": 11.406, "c": 10.972}, "sites": [["Gd", "8f", 0, 0.1397, 0.0674], ["Zr", "4c", 0, 0.8252, 0.25], ["O", "4c", 0, 0.2671, 0.25], ["O", "8f", 0, 0.049, 0.6193], ["O", "8f", 0, 0.2884, 0.5883]], "relaxed_in": "r²SCAN", "starting_structure": "a calculated one, made by putting other elements into a structure from the Materials Project or the Crystallography Open Database and relaxing it with the learned potential PET-OMat"}, "ground_state": {"method": "r²SCAN", "program": "dft", "energy_above_hull_meV_per_atom": 54, "magnetic_order": "antiferromagnetic"}, "notes_on_the_results": {"notes": ["The Born charges, as means over directions and each element's atoms, are 3.75 for Gd, 5.10 for Zr and −2.52 for O. A line's dipole needn't follow from the mean Born charges, since their principal values run from −4.17 to −0.95 for O.", "The remaining notes are on the crystal's structure and ground state.", "Learned potentials relaxed some other structures of this formula and put them higher, and DFT didn't calculate them, so one may still be lower."]}, "run_times": {"this_property": ["r²SCAN finite-difference Γ-point phonons with their ground state (16 atoms, 48 k-points, spin-polarised): 11 min on 16 vCPUs (AMD EPYC).", "r²SCAN single point with Berry-phase polarisation (16 atoms, 108 k-points, spin-polarised): 4.2 min on 4 vCPUs (AMD EPYC).", "r²SCAN single point with Berry-phase polarisation, 18 runs (16 atoms, 108 k-points, spin-polarised): 81 s to 2.8 min each on 16 vCPUs, summing to 34 min.", "HSE06 single point (16 atoms, 12 k-points, spin-polarised): 34 s on 16 vCPUs (AMD EPYC).", "HSE06 DFPT permittivity and Born charges with their ground state (16 atoms, 12 k-points, spin-polarised): 10 min on 16 vCPUs (AMD EPYC).", "Together these used 15 vCPU-hours."]}}